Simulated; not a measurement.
{"formula": "MnFe2ZnC", "space_group": "P4/mmm", "property": "magnetic moments under pressure", "method": {"name": "r²SCAN, from cells of slightly less and more volume with the shape and atoms relaxed, at 0 K", "program": "dft", "known_error": "In our tests of r²SCAN on three strongly magnetic metals, the net moment's fall with pressure was within 12% of the measured one in two of them, but three times too small in YFe₂, and in 29 crystals whose d ln m/d ln V was 1 or more, another meta-GGA found no magnetic order in half, and typically differed by a factor of two in the rest."}, "notes": ["The remaining notes are on the crystal's structure and ground state.", "r²SCAN puts the magnetic metals Cr, Fe and Co too low in energy beside many of their compounds, so one that has been made can seem unstable, most of all where that element is among its competing phases.", "r²SCAN can give a metal moments that are too large, or that the real one lacks, and can choose the wrong order."], "caution": "Some of these results are doubtful; see the notes after them.", "values": {"log_moment_slope_with_log_volume": 1.07, "hydrostatic_bulk_modulus_GPa": 137}, "structure": {"cell": {"a": 3.806, "c": 3.993}, "sites": [["Mn", "1a", 0, 0, 0], ["Fe", "2e", 0, 0.5, 0.5], ["Zn", "1c", 0.5, 0.5, 0], ["C", "1b", 0, 0, 0.5]], "relaxed_in": "r²SCAN", "starting_structure": "a calculated one from the Alexandria database"}, "ground_state": {"method": "r²SCAN", "program": "dft", "energy_above_hull_meV_per_atom": 89, "magnetic_order": "antiferromagnetic"}, "notes_on_the_results": {"notes": ["With 2% less and more volume (steps of 0.02 in ln V), and the shape and atoms relaxed, in the same magnetic order, the pressure changes by +2.74 and −2.74 GPa, which is a bulk modulus of 137 GPa. Each 1% of volume changes a by 0.31% and c by 0.38%.", "The integral of the spin density's size, which is 1.78 μB per atom, changes by −2.28% when squeezed and by +2.01% when stretched, so d ln m/d ln V is 1.07.", "Its elastic constants didn't settle whether the structure is mechanically stable, and these results are for it with its symmetry kept.", "The remaining notes are on the crystal's structure and ground state.", "In its magnetic order, a distortion strains the crystal by up to 0.8% and shifts atoms by up to 0.06 Å, which is averaged out in the structure that is given."]}, "run_times": {"this_property": ["r²SCAN relaxation in a fixed cell, 9 runs (20 atoms, 405 k-points, spin-polarised): from 73 s (2 steps) to 3.6 min (6 steps) on 16 vCPUs, summing to 20 min."]}}